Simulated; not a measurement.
{"reaction": "[CrCl(H₂O)₅]²⁺ + e⁻ ⇌ [CrCl(H₂O)₄]⁺ + H₂O", "what": "Reduction of Cr(III) with 1 × chloride, at a net charge of +2, to Cr(II), with no proton", "ligand": {"name": "chloride", "as_a_neutral_molecule": "HCl", "SMILES_without_its_movable_protons,_and_with_its_donors_numbered": "[Cl-:1]"}, "about": "An equilibrium in water at 25 °C and infinite dilution, of the sort that decides what wet etches, cleans and polishes dissolve and keep in solution. A complex here has one central atom, and is given in its lowest form found, with whatever number of bound waters that has. Ions and ligands are crossed to fill series, so many of these species would really precipitate, polymerise or react further, or form too slowly to be seen, and none of that is considered.", "series": ["Reduction of M(III) with 1 × chloride, at a net charge of +2, to M(II), with no proton", "Reduction of Cr(III) with 1 × L, at a net charge of +2, to Cr(II), with no proton", "Reduction of Cr(III) with n × chloride, at a net charge of +3 − n, to Cr(II), with no proton", "Reduction of Cr(III) with 1 × chloride, at a net charge of q, to Cr(II), with no proton"], "method": {"solvent": "There are two models of the water, both inside a continuum. The fuller one gives each solute 12 explicit outer waters, beyond any that are bound to its centre. The other has no outer waters. The continuum has no hydrogen bonds, and hydrates small or highly charged ions too weakly, so without outer waters a reaction that neutralises charge is often too favourable by many powers of ten.", "structures": "The learned potential OrbMol-v2, with a cheap continuum and corrections from DFT, searched the number of bound waters, the donors, the protons' places, the shape and the conformation. The lowest forms were then relaxed in B3LYP-D4 by PySCF, in C-PCM water with SMD's radii, with def2-SVP on H to F, def2-TZVP on heavier atoms (less the main groups' f functions), and diffuse functions on N, chalcogens and halogens. They were ranked by their free energy in ωB97M-V, the main method, less 8 kJ/mol for each bound water, which is our estimate of its gain from outer waters. The lowest was given outer waters, as were any close second and any likely form with one or two more bound waters, which may last only among outer ones. The lowest of those was then taken, by that method and the potential's vibrations, or by DFT's own where those were in doubt. It's used in every method. The model with no outer waters uses the form from which that cluster was begun, which needn't be its own lowest. Except under its clusters, a species is described below as it is with no outer waters.", "outer_waters": "The learned potential searched about 250 arrangements of the outer waters on that form, and B3LYP-D4 relaxed the whole of the likeliest cluster in which the solute keeps its protons and ligands. Its vibrations are from one-sided differences of DFT's forces, less the potential's estimate of their anharmonic error. A solute X has the chemical potential of X(H₂O)₁₂, less that of (H₂O)₁₂ at a twelfth of the liquid's concentration. One minimum so stands for the liquid's many arrangements. Bound waters may come off as it relaxes, which leaves more than 12 outer ones, and those further ones are subtracted at water's own chemical potential. The solute's conformation isn't searched again among the waters, so it may keep an inner hydrogen bond that they would really open. A free ligand, or an ion with only water's ligands, usually has the mean of two or three independent searches. Any CCSD(T) value with outer waters is ωB97M-V's, plus what CCSD(T) changes in the reaction without them, in which each proton is for this counted as H₃O⁺ less H₂O. There is none if a species has another form among the waters.", "free_energies": "All methods share the terms for nuclear motion: a rigid rotor with B3LYP-D4's unscaled harmonic vibrations, from differences of its forces, with Grimme's free-rotor entropy for modes under about 100 cm⁻¹. Small imaginary wavenumbers, which waters' nearly free turns often give, count as real. The terms include the spin's multiplicity and the symmetry number, which for a complex and its clusters is that of its donors on the nearest ideal polyhedron, halved if it's chiral and its ligand isn't. A linear complex has the whole molecule's, if that is larger. Other forms, conformers and orbital degeneracy aren't counted. Solutes are at 1 mol/L, and water is the pure liquid.", "stand_ins": "So it searched again, with a closed-shell element standing in for the centre, for the outer waters of [CrCl(H₂O)₄]⁺. DFT relaxed both results with the real element, and the second was taken if it was clearly lower or a new form.", "energies": "Final energies are single points by PySCF, in the def2-TZVPD basis with density fitting, in SMD's continuum of water at 25 °C, with SMD18's radii for Br and I and at least 2 Å for each metal. Elements past Kr have def2's scalar-relativistic core potentials, and there is no other relativity, no spin–orbit coupling and no counterpoise correction. The second continuum is C-PCM, with 1.2 times the van der Waals radii (1.32 Å for H, and at least 2.4 Å for metals) and no surface tensions. The values in a vacuum are on the same structures. There most ions with two or more negative charges don't bind their last electrons, which only the basis holds in. Open shells are unrestricted. Several fillings of the centre's open shell were tried where its levels lie close.", "water": "With outer waters, a water molecule's chemical potential is the step from (H₂O)₁₂ to (H₂O)₁₃, by the means of about 16 searches of each. Without them, it's that of one molecule in the continuum, at 55.34 mol/L.", "protons": "With outer waters, the proton's chemical potential is calculated, as the step from (H₂O)₁₂ to H⁺(H₂O)₁₂. Without them it isn't calculated: its hydration free energy is −1112.5 kJ/mol, which Tissandier and colleagues derived from measurements (as given by Kelly, Cramer and Truhlar, J. Phys. Chem. B 111, 408).", "electrons": "The electron is at the standard hydrogen electrode, with H₂ gas at 1 bar calculated in the same method.", "properties": "Charges, spins and Wiberg's bond orders are of ωB97M-V's orbitals in SMD, in intrinsic atomic orbitals that are built on the free atoms' Hartree–Fock orbitals. The frontier levels are that calculation's too, where the lowest empty one is often a diffuse state, and the dipole is about the centre of mass.", "tests": "Of 464 species that were searched again with twice the starts, 13 came out over 14 kJ/mol lower with outer waters, which is 2.5 powers of ten in a constant, and 13 as much higher. The largest fall was 25 kJ/mol. Of 925 searches of outer waters on ions that had several, 1 ended over 25 kJ/mol above their middle one, or the lower of two. Such a stray is left out, but wouldn't be noticed in a complex with a ligand, which nearly always has only one. In 189 reactions with no outer waters, ωB97M-V/def2-QZVPPD was 2.9 kJ/mol from the main method on average (4.2% of their free energies' mean size). In 189 reactions with no outer waters, ωB97M-V by Psi4 was 0.9 kJ/mol from the main method on average (1.3% of their free energies' mean size).", "runs": "The runs below include those on rival forms, whose warnings needn't apply to the forms that are used."}, "results": [{"model": "with 12 outer waters", "equation": "[CrCl(H₂O)₅]²⁺ + e⁻ ⇌ [CrCl(H₂O)₄]⁺ + H₂O", "known_error": "Against 76 potentials that were measured, or follow from measured constants, ωB97M-V's values with 12 outer waters were 0.20 V off on average (34% of their mean size), with a mean error of +0.12. The other methods' average misses were: PBE0-D3(BJ) 0.19, r²SCAN-D4 0.31, CCSD(T) 0.08 (on 12). Between like-charged cases that differ only in the ion or the ligand, the 104 changes were off by 35% of their measured mean size, and 96% of the 83 of 0.2 V or more had the right sign. Within one oxidation state, the 46 changes were off by 14% of their measured mean size, and 100% of the 35 of 0.2 V or more had the right sign. The check of ωB97M-V, whose marks were 0.3 V, 50% and 85%, was passed. For the 13 with this case's charges, the mean error was +0.08, with a standard deviation of 0.17. For the 4 with this ion, the mean error was −0.08. For the 6 with this ligand, the mean error was +0.02, with a standard deviation of 0.19.", "scatter": "Independent searches of one solute's outer waters scatter by about 6 kJ/mol, which here is a standard deviation of about 0.08 in the value.", "standard potential against the hydrogen electrode, in V": {"ωB97M-V": -0.26, "PBE0-D3(BJ)": -0.16, "r²SCAN-D4": -0.72}, "agreement": "The 3 methods agree in sign, and span 0.56, or 215% of ωB97M-V's value. They share the structures and the model of the water, whose errors aren't in that spread."}, {"model": "with no outer waters", "equation": "[CrCl(H₂O)₅]²⁺ + e⁻ ⇌ [CrCl(H₂O)₄]⁺ + H₂O", "known_error": "Against 76 potentials that were measured, or follow from measured constants, ωB97M-V's values with no outer waters were 0.47 V off on average (83% of their mean size), with a mean error of +0.43. The other methods' average misses were: PBE0-D3(BJ) 0.36, r²SCAN-D4 0.27, LC-ωPBE-D3(BJ) 0.44, CCSD(T) 0.29 (on 12). Between like-charged cases that differ only in the ion or the ligand, the 104 changes were off by 29% of their measured mean size, and 99% of the 83 of 0.2 V or more had the right sign. Within one oxidation state, the 46 changes were off by 18% of their measured mean size, and 100% of the 35 of 0.2 V or more had the right sign. The check of ωB97M-V, whose marks were 0.3 V, 50% and 85%, was missed. For the 13 with this case's charges, the mean error was +0.54, with a standard deviation of 0.17. For the 4 with this ion, the mean error was +0.47. For the 6 with this ligand, the mean error was +0.51, with a standard deviation of 0.38.", "standard potential against the hydrogen electrode, in V": {"ωB97M-V": 0.39, "PBE0-D3(BJ)": 0.23, "r²SCAN-D4": -0.24, "LC-ωPBE-D3(BJ)": 0.34}, "agreement": "The 4 methods differ in sign, and span 0.63, or 162% of ωB97M-V's value. They share the structures and the model of the water, whose errors aren't in that spread.", "in_another_continuum": {"ωB97M-V in C-PCM": 0.7}}], "free_energy's_parts_kJ_per_mol, with H₂ as the reductant": {"ωB97M-V energy in a vacuum": 568.9, "ωB97M-V SMD solvation": 581.6, "the protons' cited hydration": -1112.5, "B3LYP-D4 nuclear motion, with spin and symmetry": -75.5, "total with no outer waters": -37.6, "ωB97M-V change to the model with outer waters": 62.3, "total with 12 outer waters": 24.7}, "species": [{"species": "[CrCl(H₂O)₅]²⁺", "spin": "quartet", "spins_tried": ["quartet"], "ωB97M-V_⟨S²⟩": 3.77, "coordination_number": 6, "shape": "octahedral", "opposite_each_other": ["Cl and H₂O", "H₂O and H₂O", "H₂O and H₂O"], "bonds_to_the_centre": [{"donor": "Cl", "B3LYP-D4_lengths_Å": [2.274], "ωB97M-V_bond_orders": [0.66]}, {"donor": "H₂O", "B3LYP-D4_lengths_Å": [2.004, 2.006, 2.014, 2.015, 2.041], "ωB97M-V_bond_orders": [0.35, 0.35, 0.35, 0.35, 0.29]}], "ωB97M-V_charges_e": {"Cr": 1.52, "Cl": -0.55, "H₂O, on average": 0.21}, "ωB97M-V_spin_on_the_centre": 2.94, "most_positive_proton": {"on": "O", "ωB97M-V_charge_e": 0.454, "B3LYP-D4_bond_length_Å": 0.974}, "ωB97M-V_levels_eV": {"highest filled": -10.667, "lowest empty": -0.612}, "ωB97M-V_dipole_D": 10.46, "ωB97M-V_SMD_solvation_energy_kJ_per_mol": -977.7, "B3LYP-D4_zero_point_energy_kJ_per_mol": 337.2, "symmetry_number": 4, "searched": {"relaxations by the learned potential": 264, "constitutions ranked by DFT": 5, "forms that DFT began to relax": 5}, "B3LYP-D4_harmonic_wavenumbers_cm⁻¹": "119 127 144 150 164 172 174 180 189 193 202 206 208 220 321 381 395 416 423 444 454 465 479 534 558 704 713 735 744 759 1578 1583 1585 1587 1589 3706 3708 3710 3713 3717 3781 3782 3784 3784 3792", "B3LYP-D4_atoms_Å": "Cr 0.000 0.000 0.000; Cl -1.794 0.116 1.392; O -1.152 0.372 -1.600; O 1.230 -0.382 1.535; O 1.586 -0.096 -1.280; O 0.446 1.957 0.171; O -0.214 -1.971 -0.359; H -0.702 0.686 -2.405; H -1.955 0.912 -1.493; H 0.877 -0.828 2.326; H 2.085 -0.802 1.328; H 2.013 -0.963 -1.401; H 2.297 0.559 -1.169; H -0.189 2.594 -0.202; H 0.689 2.286 1.054; H -0.068 -2.584 0.383; H -1.033 -2.257 -0.801", "its_clusters_with_outer_waters": [{"hydrogen_bonds_given_to_the_outer_waters": 10, "hydrogen_bonds_taken_from_them": 2, "ωB97M-V_charge_on_them_e": 0.82, "B3LYP-D4_bonds_to_the_centre_Å": {"Cl": [2.332], "H₂O": [1.997, 2.0, 2.014, 2.016, 2.027]}, "ωB97M-V_chemical_potential_less_that_with_no_outer_waters_kJ_per_mol": -74.7}], "the_first_cluster's_B3LYP-D4_atoms_Å": "Cr 0.000 0.000 0.000; Cl -1.535 0.625 1.641; O -1.238 0.631 -1.461; O 1.271 -0.688 1.379; O 1.304 -0.521 -1.461; O 0.890 1.805 0.065; O -0.795 -1.832 -0.118; H -0.779 1.013 -2.268; H -1.878 1.350 -1.175; H 1.200 -0.324 2.301; H 2.239 -0.702 1.136; H 1.724 -1.416 -1.373; H 2.077 0.107 -1.511; H 0.469 2.546 -0.456; H 1.122 2.167 0.976; H -0.216 -2.637 0.040; H -1.365 -1.999 -0.915; O 3.827 -0.768 0.591; H 3.884 0.002 -0.024; H 4.557 -0.680 1.223; O 0.714 -3.959 0.256; H 1.560 -3.634 -0.135; H 0.903 -4.111 1.194; O -0.132 1.881 -3.522; H 0.706 1.483 -3.889; H -0.733 1.986 -4.275; O 1.081 0.380 3.840; H 1.661 0.046 4.544; H 0.178 0.321 4.193; O 2.787 -2.731 -0.989; H 3.355 -3.130 -1.665; H 3.372 -2.183 -0.414; O 1.614 2.699 2.427; H 1.071 3.435 2.751; H 1.432 1.952 3.042; O -0.203 3.686 -1.478; H 0.247 4.537 -1.586; H -0.110 3.204 -2.335; O 2.117 0.751 -4.458; H 2.205 -0.060 -3.933; H 2.884 1.307 -4.190; O -2.700 2.729 -0.743; H -1.922 3.305 -0.916; H -2.735 2.641 0.224; O 3.338 1.208 -1.205; H 2.695 1.803 -0.774; H 3.700 1.683 -1.988; O -2.417 -1.806 -2.256; H -2.049 -2.146 -3.086; H -2.175 -0.857 -2.240; O 4.212 2.363 -3.553; H 5.118 2.172 -3.846; H 4.102 3.320 -3.672"}, {"species": "[CrCl(H₂O)₄]⁺", "spin": "quintet", "spins_tried": ["quintet"], "ωB97M-V_⟨S²⟩": 6.008, "coordination_number": 5, "shape": "square pyramidal", "opposite_each_other": ["Cl and H₂O", "H₂O and H₂O"], "bonds_to_the_centre": [{"donor": "Cl", "B3LYP-D4_lengths_Å": [2.346], "ωB97M-V_bond_orders": [0.47]}, {"donor": "H₂O", "B3LYP-D4_lengths_Å": [2.075, 2.076, 2.101, 2.367], "ωB97M-V_bond_orders": [0.27, 0.27, 0.23, 0.12]}], "ωB97M-V_charges_e": {"Cr": 1.22, "Cl": -0.7, "H₂O, on average": 0.12}, "ωB97M-V_spin_on_the_centre": 3.9, "most_positive_proton": {"on": "O", "ωB97M-V_charge_e": 0.442, "B3LYP-D4_bond_length_Å": 0.972}, "ωB97M-V_levels_eV": {"highest filled": -8.602, "lowest empty": 0.298}, "ωB97M-V_dipole_D": 12.69, "ωB97M-V_SMD_solvation_energy_kJ_per_mol": -365.4, "B3LYP-D4_zero_point_energy_kJ_per_mol": 258.1, "symmetry_number": 1, "searched": {"relaxations by the learned potential": 132, "constitutions ranked by DFT": 4, "forms that DFT began to relax": 6}, "other_forms": [{"form": "[CrCl(H₂O)₅]⁺", "spin": "quintet", "shape": "octahedral", "donors": {"Cl": 1, "H₂O": 5}, "free_energy_above_it_with_no_outer_waters_kJ_per_mol": {"ωB97M-V": 1.5, "PBE0-D3(BJ)": 5.7, "r²SCAN-D4": 5.5, "LC-ωPBE-D3(BJ)": 6.5}}, {"form": "[CrCl(H₂O)₃]⁺", "spin": "quintet", "shape": "square planar", "donors": {"Cl": 1, "H₂O": 3}, "free_energy_above_it_with_no_outer_waters_kJ_per_mol": {"ωB97M-V": 12.7, "PBE0-D3(BJ)": 8.0, "r²SCAN-D4": 10.9, "LC-ωPBE-D3(BJ)": 7.7}}], "B3LYP-D4_harmonic_wavenumbers_cm⁻¹": "36 56 70 79 86 119 129 136 145 160 165 211 273 304 339 369 383 408 411 414 432 590 613 638 1578 1583 1584 1592 3735 3737 3742 3759 3809 3811 3814 3837", "B3LYP-D4_atoms_Å": "Cr 0.000 0.000 0.000; Cl 1.634 1.650 0.333; O 1.234 -1.467 0.793; O -1.511 -1.460 -0.002; O -1.426 1.431 -0.478; O 0.342 -0.571 -2.271; H 2.183 -1.268 0.862; H 1.170 -2.365 0.426; H -2.335 -1.266 -0.478; H -1.780 -1.831 0.855; H -2.159 1.172 -1.062; H -1.108 2.289 -0.806; H 0.474 -1.518 -2.438; H 1.101 -0.137 -2.692", "forms_compared_with_outer_waters": {"about": "Each is from its own search, and as DFT left it. Their free energies are by ωB97M-V and the learned potential's vibrations, and are unsure by about 10 kJ/mol. ", "forms": [{"form": "[CrCl(H₂O)₄]⁺", "spin": "quintet", "shape": "square pyramidal", "donors": {"Cl": 1, "H₂O": 4}, "free_energy_kJ_per_mol": 0}, {"form": "[CrCl(H₂O)₅]⁺", "spin": "quintet", "shape": "octahedral", "donors": {"Cl": 1, "H₂O": 5}, "free_energy_kJ_per_mol": 6}]}, "its_clusters_with_outer_waters": [{"hydrogen_bonds_given_to_the_outer_waters": 8, "hydrogen_bonds_taken_from_them": 4, "ωB97M-V_charge_on_them_e": 0.44, "B3LYP-D4_bonds_to_the_centre_Å": {"Cl": [2.437], "H₂O": [2.059, 2.061, 2.063, 2.363]}, "ωB97M-V_chemical_potential_less_that_with_no_outer_waters_kJ_per_mol": -28.5}], "the_first_cluster's_B3LYP-D4_atoms_Å": "Cr 0.000 0.000 0.000; Cl 1.793 1.645 -0.139; O 1.353 -1.526 0.280; O -1.460 -1.293 0.674; O -1.451 1.462 -0.052; O -0.168 -0.462 -2.312; H 2.319 -1.306 0.313; H 1.254 -2.318 -0.309; H -2.385 -1.205 0.311; H -1.271 -2.265 0.705; H -2.202 1.349 -0.692; H -1.152 2.403 -0.147; H -0.447 -1.398 -2.491; H 0.747 -0.371 -2.668; O 2.420 0.178 -2.972; H 3.066 -0.535 -2.854; H 2.468 0.694 -2.142; O -1.078 -3.985 0.575; H -0.278 -4.075 0.005; H -0.915 -4.520 1.366; O -1.040 -2.949 -2.969; H -1.362 -2.701 -3.869; H -1.845 -3.191 -2.443; O 0.927 -3.706 -1.266; H 0.347 -3.514 -2.041; H 1.621 -4.309 -1.571; O -3.902 -1.149 -0.400; H -4.645 -1.038 0.238; H -3.877 -0.335 -0.955; O 3.931 -0.702 0.463; H 3.688 0.227 0.289; H 4.502 -0.952 -0.280; O -3.124 -3.634 -1.333; H -2.528 -3.896 -0.601; H -3.489 -2.766 -1.044; O -0.422 3.963 -0.272; H -0.602 4.388 -1.126; H 0.483 3.606 -0.356; O -3.466 1.139 -1.837; H -4.109 1.856 -1.946; H -3.033 1.006 -2.718; O -2.044 -1.916 -5.323; H -1.441 -1.909 -6.082; H -2.050 -0.987 -4.992; O -1.980 0.559 -4.035; H -1.651 1.321 -4.537; H -1.233 0.286 -3.437; O -5.974 -0.863 1.396; H -5.660 -0.724 2.304; H -6.527 -1.658 1.450"}], "run_times": ["a search by a learned potential (OrbMol-v2, with a cheap continuum), with single points by B3LYP-D4 in C-PCM water in PySCF, 2 runs (3 to 17 atoms): 18 to 97 s each on 8 vCPUs (AMD EPYC, Intel Xeon).", "relaxation of the likeliest forms by B3LYP-D4 in C-PCM water, in PySCF, 2 runs (17 atoms): 610 to 612 s each on 8 vCPUs (Intel Xeon).", "a search by a learned potential (OrbMol-v2, with a cheap continuum), with single points and forces by B3LYP-D4 in C-PCM water in PySCF, 2 runs (17 atoms): 138 to 194 s each on 8 vCPUs (AMD EPYC, Intel Xeon).", "relaxation of the likeliest forms by B3LYP-D4 in C-PCM water, in PySCF (3 atoms): 17 s on 4 vCPUs (AMD EPYC).", "vibrations by B3LYP-D4 in C-PCM water, in PySCF, 3 runs (2 to 11 atoms): 5 to 398 s each on 4 vCPUs (AMD EPYC).", "def2-TZVPD single points in PySCF, in four functionals in SMD water, and in ωB97M-V also in C-PCM and a vacuum, 10 runs (2 to 17 atoms): 5 to 477 s each on 4 vCPUs (AMD EPYC).", "vibrations by B3LYP-D4 in C-PCM water, in PySCF, 3 runs (14 to 17 atoms): 192 to 311 s each on 16 vCPUs (AMD EPYC, Intel Xeon).", "a search of outer waters by a learned potential (OrbMol-v2, with a cheap continuum), 3 runs (50 to 53 atoms): 622 to 883 s each on 32 vCPUs (AMD EPYC, Intel Xeon).", "relaxation with outer waters by B3LYP-D4 in C-PCM water, in PySCF, 5 runs (50 to 53 atoms): 703 to 1,204 s each on 16 vCPUs (AMD EPYC, Intel Xeon).", "vibrations with outer waters by B3LYP-D4 in C-PCM water, in PySCF, 6 runs (50 to 53 atoms): 1,193 to 1,793 s each on 32 vCPUs (AMD EPYC, Intel Xeon).", "def2-TZVPD single points in PySCF, in three functionals in SMD water, 3 runs (50 to 53 atoms): 1,391 to 1,509 s each on 16 vCPUs (AMD EPYC, Intel Xeon).", "a search of outer waters by a learned potential (OrbMol-v2, with a cheap continuum), with a closed-shell stand-in for the centre, 2 runs (50 to 53 atoms): 697 to 1,527 s each on 32 vCPUs (AMD EPYC, Intel Xeon).", "relaxation by B3LYP-D4 in C-PCM water, in PySCF (2 atoms): 17 s on 4 vCPUs (AMD EPYC)."]}